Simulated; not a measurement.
{"molecule": "SiMe(SiH3)", "what": "The cross section and rate for the ionisation of methyl(silyl)silicon by electrons, with its polarisability, in the gas", "formula": "CH6Si2", "ligands": {"Me": "methyl", "SiH3": "silyl"}, "about": "Each species is calculated as one molecule in vacuum, in its lowest form found. Molecules are chosen to fill series, and some have never been made.", "series": ["The ions of MMe(SiH3), in the gas", "The ions of Si(SiH3)X, in the gas", "The ions of SiMeX, in the gas", "The ions of SiMeₙ(SiH3), in the gas", "The ions of SiMe₂₋ₙ(SiH3)ₙ, in the gas"], "method": {"structure": "The lowest form found of the neutral, a singlet, from starts that the learned potential OrbMol-v2 proposed. It was relaxed in ωB97X-D3(BJ), in PySCF.", "cross_section": "The binary-encounter-Bethe (BEB) model of Kim and Rudd (Phys. Rev. A 50, 3954), a formula with no fitted constant, on the binding and kinetic energies of Hartree–Fock orbitals from PySCF 2.15.1. Those are in def2-TZVP. The level with the largest share (96%) of the orbital that ωB97X-D3(BJ)'s ion lacks is moved to ωB97M-V's vertical ionisation energy, as is any that lies above that, and the others keep Hartree–Fock's energies, which are often too deep. The rates depend strongly on those levels, so they're rougher than the peak. It's the total over all the ions that a collision gives, but leaves out excitation followed by autoionisation. Orbitals of like energies are listed together. Atoms beyond Ne have that basis uncontracted, and SBKJC core potentials, after Huo and Kim (Chem. Phys. Lett. 319, 576). Ionisation from those cores is left out.", "on_G₀W₀'s_levels": "The same sum, on ωB97X-D3(BJ)'s orbitals in that basis, with their binding energies from PySCF's G₀W₀ (density-fitted, by analytic continuation), and with no level moved. Each estimates a band of the photoelectron spectrum, without spin–orbit coupling, though beyond about 20 eV a real band often breaks up into satellites. Levels that DFT puts deeper than 40 eV only keep DFT's energies, and are marked so. A level's make-up is Löwdin's, in the free atoms' orbitals.", "dipole_and_polarisability": "ωB97M-V without its VV10 term, in PySCF, with all electrons in x2c-TZVPPall and diffuse functions. The polarisability is the electronic part alone, from the dipole in small static fields."}, "checks_against_measurements": ["On 13 measured peak cross sections of main-group molecules (etchants, CO2 and halides of Si, Ga, Ge and Sn), BEB on Hartree–Fock's levels is off by a mean of 1.54 Å² (20.6%), and it misses the limits that were set beforehand (20% in values, 50% in their differences, and 85% of those with the right sign). Its mean signed error is -9.8%, and its largest is 3.71 Å². Its differences between related molecules are 38% off, and 10 of the 11 that are clearly not zero have the right sign. On those 13, BEB on G₀W₀'s levels is off by 22.7%, and misses the limits too. On 7 more (alcohols, oxides of nitrogen and C2H2), which are too few to judge, the two are off by 12.5% and 20.6%, or 16.1% and 19.5% with a rough value for SiMe4.", "The rates, and the cross sections away from the peak, aren't checked.", "On 240 measured photoelectron bands up to 20 eV, of 50 small closed-shell molecules with no metal (matched in order), G₀W₀ is off by a mean of 0.24 eV (1.6%) and at most 1.0 eV, which passes the limit of 3% that was set beforehand. On 58 measured first bands of closed shells, many with heavy atoms, G₀W₀ is off by a mean of 0.15 eV (1.3%) and at most 0.5 eV, which passes the limit of 3% that was set beforehand. Radicals' aren't checked.", "On 16 measured polarisabilities (of hydrides, halides, three metallocenes and OsO4), ωB97M-V is off by a mean of 0.31 Å³ (3.6%), which passes the limit of 6% that was set beforehand, as do its trends. It had no case like this one, so this counts as unchecked."], "vertical_ionisation_energy_eV": {"ωB97M-V": 8.19, "PBE0-D3(BJ)": 8.06, "r²SCAN-D4": 8.0, "B2GP-PLYP-D3(BJ)": 8.1, "CCSD(T)": 8.29}, "Hartree–Fock_orbitals_[binding_eV,kinetic_eV,electrons]": [[8.3, 13.2, 2, "moved to the ionisation energy"], [10.9, 20.6, 2], [13.0, 14.6, 4], [15.4, 24.2, 4], [16.3, 15.4, 2], [19.8, 8.9, 2], [26.0, 30.9, 2], [305.2, 435.9, 2]], "BEB_cross_section_Å²": {"10 eV": 0.63, "12 eV": 1.4, "15 eV": 2.92, "20 eV": 5.72, "30 eV": 9.29, "50 eV": 11.4, "70 eV": 11.4, "100 eV": 10.5, "200 eV": 7.73, "500 eV": 4.28, "1000 eV": 2.53}, "its_peak": {"eV": 58, "Å²": 11.5}, "BEB_rate_coefficient_for_Maxwellian_electrons_m³_per_s": {"kT = 2 eV": {"value": 7.4e-16, "with_the_methods'_highest_and_lowest_ionisation_energies": [7e-16, 8.3e-16]}, "kT = 3 eV": {"value": 4.4e-15, "with_the_methods'_highest_and_lowest_ionisation_energies": [4.3e-15, 4.8e-15]}, "kT = 5 eV": {"value": 2.3e-14, "with_the_methods'_highest_and_lowest_ionisation_energies": [2.2e-14, 2.4e-14]}, "kT = 10 eV": {"value": 9.8e-14, "with_the_methods'_highest_and_lowest_ionisation_energies": [9.7e-14, 1e-13]}}, "on_G₀W₀'s_levels": {"G₀W₀_levels_[binding_eV,kinetic_eV,electrons,make-up]": [[8.4, 13.8, 2, "67% Si 3p"], [10.5, 21.4, 2, "45% Si 3p, 32% C 2p"], [12.4, 14.7, 4, "56% H 1s, 38% Si 3p"], [14.5, 24.5, 4, "56% C 2p, 36% H 1s"], [15.2, 14.9, 2, "40% Si 3s, 30% C 2p"], [17.9, 9.2, 2, "54% Si 3s, 33% H 1s"], [22.8, 31.2, 2, "50% C 2s, 35% H 1s"], [279.3, 435.5, 2, "99% C 1s", "DFT's"]], "BEB_cross_section_Å²": {"10 eV": 0.527, "12 eV": 1.34, "15 eV": 3.09, "20 eV": 6.26, "30 eV": 10.1, "50 eV": 12.2, "70 eV": 12.2, "100 eV": 11.2, "200 eV": 8.2, "500 eV": 4.52, "1000 eV": 2.67}, "its_peak": {"eV": 57, "Å²": 12.3}, "BEB_rate_coefficient_for_Maxwellian_electrons_m³_per_s": {"kT = 2 eV": 7.1e-16, "kT = 3 eV": 4.5e-15, "kT = 5 eV": 2.4e-14, "kT = 10 eV": 1.1e-13}, "agreement": "Its first level, at 8.37 eV, is 2% above ωB97M-V's vertical ionisation energy. Its peak is 7% above that on Hartree–Fock's levels, and its rate at kT = 3 eV is 2% above theirs."}, "in_ωB97M-V": {"dipole_moment_D": 1.09, "mean_polarisability_Å³": 12.0}, "atoms_in_ωB97X-D3(BJ)_Å": "Si 0.000 0.000 0.000; C 0.284 1.876 -0.071; H -0.136 2.337 -0.967; H 1.378 1.990 -0.123; H -0.036 2.434 0.814; Si 0.565 -0.144 2.302; H -0.627 0.375 3.037; H 1.719 0.733 2.651; H 0.848 -1.511 2.814", "run_times": ["ωB97X-D3(BJ) relaxations of a neutral species, with its vibrations, and its single points in four functionals and with spin–orbit coupling, and its ions at that structure, its Hartree–Fock orbitals and its dipole in small fields, in PySCF (9 atoms): 216 s on 4 vCPUs (AMD EPYC).", "ωB97X-D3(BJ) single points of a neutral and its cation, with the neutral's Hartree–Fock orbitals and G0W0 levels, in PySCF (9 atoms): 30 s on 4 vCPUs (Intel Xeon)."]}